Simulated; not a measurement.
{"molecule": "ZrFCl3", "what": "The cross section and rate for the ionisation of trichlorofluorozirconium by electrons, with its polarisability, in the gas", "formula": "Cl3FZr", "about": "Each species is calculated as one molecule in vacuum, in its lowest form found. Molecules are chosen to fill series, and some have never been made.", "series": ["The ions of MFCl3, in the gas", "The ions of ZrCl3X, in the gas", "The ions of ZrF₄₋ₙClₙ, in the gas", "The ions of ZrFClₙ, in the gas"], "method": {"structure": "The lowest form found of the neutral, a singlet, from starts that the learned potential OrbMol-v2 proposed. It was relaxed in ωB97X-D3(BJ), in PySCF.", "cross_section": "The binary-encounter-Bethe (BEB) model of Kim and Rudd (Phys. Rev. A 50, 3954), a formula with no fitted constant, on the binding and kinetic energies of Hartree–Fock orbitals from PySCF 2.15.1. Those are in def2-TZVP. The level with the largest share (95%) of the orbital that ωB97X-D3(BJ)'s ion lacks is moved to ωB97M-V's vertical ionisation energy, as is any that lies above that, and the others keep Hartree–Fock's energies, which are often too deep. The rates depend strongly on those levels, so they're rougher than the peak. It's the total over all the ions that a collision gives, but leaves out excitation followed by autoionisation. Orbitals of like energies are listed together. Atoms beyond Ne have that basis uncontracted, and SBKJC core potentials, after Huo and Kim (Chem. Phys. Lett. 319, 576). Ionisation from those cores is left out.", "on_G₀W₀'s_levels": "The same sum, on ωB97X-D3(BJ)'s orbitals in that basis, with their binding energies from PySCF's G₀W₀ (density-fitted, by analytic continuation), and with no level moved. Each estimates a band of the photoelectron spectrum, without spin–orbit coupling, though beyond about 20 eV a real band often breaks up into satellites. Levels that DFT puts deeper than 40 eV only keep DFT's energies, and are marked so. A level's make-up is Löwdin's, in the free atoms' orbitals.", "dipole_and_polarisability": "ωB97M-V without its VV10 term, in PySCF, with all electrons in x2c-TZVPPall and diffuse functions. The polarisability is the electronic part alone, from the dipole in small static fields."}, "checks_against_measurements": ["On 1 measured peak cross section of a transition metal's compound, BEB on Hartree–Fock's levels is off by 0.30 Å² (2.0%), but that is too few to judge. BEB on G₀W₀'s levels is off by 9.7%.", "The rates, and the cross sections away from the peak, aren't checked.", "On 23 measured first photoelectron bands of transition metals' compounds (mostly closed shells), G₀W₀ is off by a mean of 0.25 eV (2.6%) and at most 0.7 eV, which passes the limit of 5% that was set beforehand. Their deeper levels aren't checked.", "On 16 measured polarisabilities (of hydrides, halides, three metallocenes and OsO4), ωB97M-V is off by a mean of 0.31 Å³ (3.6%), which passes the limit of 6% that was set beforehand, as do its trends. It had no case like this one, so this counts as unchecked."], "vertical_ionisation_energy_eV": {"ωB97M-V": 12.05, "PBE0-D3(BJ)": 11.6, "r²SCAN-D4": 11.34, "B2GP-PLYP-D3(BJ)": 11.89, "CCSD(T)": 12.1}, "Hartree–Fock_orbitals_[binding_eV,kinetic_eV,electrons]": [[13.0, 23.6, 2, "moved to the ionisation energy"], [13.3, 23.5, 4], [13.9, 22.9, 6], [14.7, 25.9, 6], [18.3, 78.5, 4], [18.7, 82.7, 2], [29.7, 16.2, 6], [41.0, 88.9, 2], [44.5, 40.4, 4], [46.2, 59.6, 2], [71.9, 27.8, 2], [715.8, 1013.4, 2]], "BEB_cross_section_Å²": {"15 eV": 0.845, "20 eV": 3.94, "30 eV": 8.21, "50 eV": 11.9, "70 eV": 12.8, "100 eV": 12.6, "200 eV": 10.2, "500 eV": 6.07, "1000 eV": 3.7}, "its_peak": {"eV": 79, "Å²": 12.8}, "BEB_rate_coefficient_for_Maxwellian_electrons_m³_per_s": {"kT = 2 eV": {"value": 1.2e-16, "with_the_methods'_highest_and_lowest_ionisation_energies": [1.2e-16, 1.4e-16]}, "kT = 3 eV": {"value": 1.5e-15, "with_the_methods'_highest_and_lowest_ionisation_energies": [1.5e-15, 1.6e-15]}, "kT = 5 eV": {"value": 1.3e-14, "with_the_methods'_highest_and_lowest_ionisation_energies": [1.3e-14, 1.4e-14]}, "kT = 10 eV": {"value": 7.9e-14, "with_the_methods'_highest_and_lowest_ionisation_energies": [7.9e-14, 8.1e-14]}}, "on_G₀W₀'s_levels": {"G₀W₀_levels_[binding_eV,kinetic_eV,electrons,make-up]": [[12.2, 24.0, 2, "100% Cl 3p"], [12.5, 24.5, 4, "96% Cl 3p"], [13.0, 24.7, 6, "88% Cl 3p"], [13.7, 26.2, 6, "81% Cl 3p"], [15.9, 76.9, 4, "87% F 2p"], [16.2, 82.7, 2, "86% F 2p"], [24.9, 16.2, 6, "90% Cl 3s"], [35.7, 102.4, 2, "78% F 2s"], [39.3, 40.3, 4, "97% Zr 4p"], [40.8, 47.3, 2, "82% Zr 4p", "DFT's"], [63.2, 27.9, 2, "98% Zr 4s", "DFT's"], [674.3, 1012.9, 2, "100% F 1s", "DFT's"]], "BEB_cross_section_Å²": {"15 eV": 1.5, "20 eV": 5.11, "30 eV": 9.91, "50 eV": 13.8, "70 eV": 14.7, "100 eV": 14.4, "200 eV": 11.5, "500 eV": 6.79, "1000 eV": 4.12}, "its_peak": {"eV": 76, "Å²": 14.8}, "BEB_rate_coefficient_for_Maxwellian_electrons_m³_per_s": {"kT = 2 eV": 1.8e-16, "kT = 3 eV": 2.1e-15, "kT = 5 eV": 1.7e-14, "kT = 10 eV": 9.7e-14}, "agreement": "Its first level, at 12.18 eV, is 1% above ωB97M-V's vertical ionisation energy without its spin–orbit shift. Its peak is 15% above that on Hartree–Fock's levels, and its rate at kT = 3 eV is 40% above theirs."}, "in_ωB97M-V": {"dipole_moment_D": 0.02, "mean_polarisability_Å³": 12.0}, "atoms_in_ωB97X-D3(BJ)_Å": "Zr 0.000 0.000 0.000; F 0.446 -1.824 0.101; Cl 0.101 0.681 -2.215; Cl 1.507 1.224 1.270; Cl -2.149 0.300 0.821", "run_times": ["ωB97X-D3(BJ) relaxations of a neutral species, with its vibrations, and its single points in four functionals and with spin–orbit coupling, and its ions at that structure, its Hartree–Fock orbitals and its dipole in small fields, in PySCF (5 atoms): 569 s on 4 vCPUs (Intel Xeon).", "ωB97X-D3(BJ) single points of a neutral and its cation, with the neutral's Hartree–Fock orbitals and G0W0 levels, in PySCF (5 atoms): 81 s on 4 vCPUs (Intel Xeon)."]}